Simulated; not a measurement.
{"formula": "MgS", "space_group": "F-43m", "property": "relaxed structure and ground state", "method": {"name": "AM05", "program": "VASP 6.6.1", "in_general": "The crystal is relaxed with density functional theory in VASP, a plane-wave PAW code, using AM05, a GGA functional, with spin. DFT starts from a learned potential's guess (PET-MAD or PET-OMat) where that lies near the starting structure, and from the starting structure too where the guess goes far. A few collinear magnetic orders are tried wherever a moment survives, and the relaxation keeps the starting symmetry unless such an order lowers it. All this is at 0 K, for perfectly ordered crystals, without zero-point energy, spin–orbit coupling, a Hubbard U or long-range dispersion forces. VASP gives the energies, forces and stresses, and our own optimiser moves the atoms and the cell, with the stress corrected for the finite cutoff."}, "values": {"volume_Å3_per_atom": 22.81, "density_g_per_cm3": 2.05, "band_gap_eV": 3.42, "least_direct_gap_eV": 3.42, "magnetic_order": "none"}, "structure": {"cell": {"a": 5.672}, "sites": [["Mg", "4a", 0, 0, 0], ["S", "4c", 0.25, 0.25, 0.25]], "relaxed_in": "AM05", "starting_structure": "a calculated one from the Open Quantum Materials Database", "before_relaxation": {"space_group": "F-43m", "cell": {"a": 5.68}, "sites": [["Mg", "4a", 0, 0, 0], ["S", "4c", 0.25, 0.25, 0.25]]}}, "notes_on_the_results": {"notes": ["Relaxed MgS: space group F-43m, 2 atoms in the primitive cell, 22.81 Å³ per atom, 2.05 g/cm³", "Neighbours: Mg has 4 S at 2.46 Å [MgS₄ tetrahedron]. S has 4 Mg at 2.46 Å.", "Elemental S couldn't be calculated in AM05, so there is no formation energy.", "Magnetism: no moments survive from a start with parallel spins.", "Band gap (AM05): 3.42 eV, direct, at Γ."]}, "run_times": {"this_calculation": ["VASP, AM05 single point, 2 runs (2 atoms): 9 s (5×5×5 k-mesh, spin-polarised, light settings) and 10 s (432 k-points) on 16 vCPUs (AMD EPYC).", "The learned potential PET-OMat, finite-difference Hessian to precondition DFT's relaxation (2 atoms): 7 s on 4 vCPUs (Intel Xeon).", "VASP, AM05 relaxation (2 atoms, 5×5×5 k-mesh, 3 steps): 12 s on 16 vCPUs (Intel Xeon).", "VASP, AM05 single point with band energies (2 atoms, 6×6×6 k-mesh, bands at 82 k-points): 17 s on 16 vCPUs (Intel Xeon).", "Together these used 13 vCPU-minutes."]}}